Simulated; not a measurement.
{"material": "amorphous SiO₂/largely crystalline HfO₂ with an oxide layer of Nd, at 3.6×10¹⁴ cations/cm²", "family": "thinner and thicker dipole layers between amorphous silica and largely crystalline hafnia", "design": {"dopant": "Nd", "codopant": null, "share": 50, "cations": 4}, "added_cations_1e14_per_cm2": {"Nd": 3.63}, "method": "Learned potentials made this structure. NEP89 quenched the two films, and PET-MAD relaxed them, and then, with every mass set to 25 u, melted the middle of the stack at 5000 K, held it at 3200 K for 4.5 ps, cooled it to 1400 K in 9 ps and then to 100 K, and relaxed it. r²SCAN in our DFT code at 500 eV (PAW, Γ point, dipole correction) then relaxed it for up to 12 steps, towards 0.12 eV/Å. Atoms tagged 0 stayed where the potentials put them, and those tagged 2 moved as one body. The undoped stacks' and crystalline oxides' values were calculated beforehand in our DFT code, with the same PAW files. A threshold shift is the vacuum step of a blank, which is the same stack with a layer of HfO₂, less this stack's. The learned potential is poor for open 4f shells, so it melted La in place of Nd, and only the DFT relaxation tells the two apart. There Nd is trivalent, with its 4f electrons held in the core, so their levels are left out of the gap. The blank's layer has as many cations as this one. What HSE06 adds to the blank is taken from a blank with eight. No cell was tested for whether bonds still join the silica to the hafnia.", "check_against_measurements": "At this dose the method failed its check. With La, Al and Y, mean shifts from the blank were 0.165 V off, where predicting no shift gives 0.166, though the three came out in the measured order. From the stack with no layer, which wasn't the check's zero, they were 0.05 V off. The measured values were interpolated or scaled from other doses, and the other elements and quantities are unchecked at this one. No measured shift was compared for Nd.", "limits": "There is no silicon channel, gate metal or fixed charge, and the layer was put at the interface by hand. The potentials have no explicit long-range electrostatics. PET-MAD's energies favour large dipoles more than r²SCAN's do, so it probably exaggerates differences between layers. The slab's free faces can set its gap. The melt's height is fixed by an assumed volume for each oxide, which the added thickness mostly repeats.", "note": "This is one small glass. Its step scatters from glass to glass by 0.6 to 1.2 V, depending on the layer, so only the mean of many is a prediction. A state's shares are as our DFT code divides it among the atoms, and another division would give other shares.", "caution": "Some of these results are doubtful; see the notes after them.", "zero_of_the_shifts": "The blank only adds HfO₂ to HfO₂, which should shift nothing, yet its vacuum step lies 0.21 ± 0.05 V from that of the stack with no layer, for an unknown cause. So the zero of these shifts is unsure by about that much, and those from the blank were mostly more negative than the measured ones.", "threshold_shift_of_all_cells_V": {"mean": -0.3, "standard_error": 0.073, "cells": 127, "mean_from_the_stack_with_no_layer": -0.086}, "r2SCAN": {"vacuum_step_hafnia_less_silica_eV": -0.297, "slab_gap_eV": 4.371, "highest_filled_state_shares": {"O": 0.95, "Si": 0.0, "Hf": 0.05, "Nd": 0.0}, "lowest_empty_state_shares": {"O": 0.55, "Si": 0.1, "Hf": 0.25, "Nd": 0.1}, "threshold_shift_V": -0.875, "largest_force_left_eV_per_angstrom": 0.242, "dopants": {"Nd": {"effective_coordination_number": 5.35, "oxygen_bond_angstrom": 2.374, "share_of_its_oxygens_on_Si": 0.38, "share_of_its_oxygens_on_Hf": 0.76}}, "Si_O_Si_bridges": 43, "oxygens_on_one_Si": 10, "O_O_bonds": 0}, "structure_from_the_learned_potentials": {"cell_angstrom": [10.5, 10.5, 28.0], "elements": "O Si O Si O O O Si O O Si Si O O Si Si O Si O Si O O O O O O Si O O Si Si O Si O O O O O O O O O Si O Si Si Si Si O O O O O O O O Si Si O O O O Si Si O O Si O O O O Si O O Hf O Hf O O O O O O O Hf Hf O Hf O O O O O O O O O O O Hf O Hf O O O Hf Hf O Hf O Hf O O O O Hf O O O O O Hf Hf Hf O Hf O Hf O O O O O Hf Hf O Hf Hf Hf O Hf O Hf O Nd O Nd O Nd O O O O Nd", "tags": "1001101011100111000101100011100111001000000110010111100010001011001111101211211111111112221221112222222121112221222121212221111122212112222111221111111111", "positions_angstrom": [[4.762, 1.106, 13.865], [8.084, 5.656, 6.564], [2.458, 1.23, 7.76], [1.817, 1.961, 10.951], [3.874, 6.166, 9.957], [4.621, 7.228, 5.469], [2.37, 3.008, 9.834], [8.967, 0.831, 7.148], [3.507, 7.464, 12.392], [6.066, 7.299, 9.734], [4.245, 2.324, 12.974], [7.81, 8.662, 6.766], [7.625, 8.585, 8.399], [6.39, 4.726, 10.58], [2.94, 6.407, 11.316], [6.371, 8.898, 9.421], [8.011, 5.58, 8.193], [2.859, 3.557, 5.731], [8.404, 7.239, 6.237], [6.779, 6.264, 10.731], [5.014, 1.647, 7.207], [8.419, 6.393, 10.607], [0.31, 2.368, 11.388], [6.356, 9.006, 6.134], [0.539, 3.223, 7.929], [4.599, 8.04, 7.932], [6.565, 3.135, 10.93], [9.606, 4.224, 9.952], [6.641, 6.905, 12.229], [5.016, 5.669, 5.883], [3.93, 6.607, 8.359], [6.484, 9.348, 11.039], [1.224, 7.392, 9.171], [2.457, 5.046, 12.056], [9.648, 1.973, 6.2], [4.716, 5.544, 7.461], [1.561, 0.57, 10.188], [10.43, 6.488, 8.916], [6.643, 5.344, 5.799], [5.637, 10.237, 8.722], [2.336, 6.854, 8.117], [2.965, 3.714, 7.343], [6.07, 1.26, 8.354], [8.092, 2.887, 11.496], [5.512, 7.926, 15.18], [10.417, 3.417, 6.41], [4.815, 8.59, 6.403], [9.757, 9.785, 12.575], [9.85, 0.458, 8.443], [9.816, 10.076, 10.954], [0.373, 8.705, 13.01], [4.4, 9.13, 15.481], [1.585, 7.104, 10.707], [3.967, 4.629, 5.136], [7.546, 1.38, 7.707], [0.984, 8.976, 9.008], [6.829, 8.523, 12.414], [3.644, 0.997, 6.618], [3.87, 9.921, 6.188], [9.304, 4.615, 6.179], [5.523, 2.784, 12.079], [1.226, 3.705, 5.428], [9.163, 5.641, 9.352], [9.636, 3.477, 11.4], [8.76, 9.914, 6.361], [3.258, 1.998, 5.372], [0.254, 10.283, 9.632], [6.233, 8.752, 13.905], [6.14, 2.254, 9.633], [10.086, 4.438, 12.621], [1.093, 10.032, 15.554], [2.073, 2.758, 8.295], [0.91, 6.253, 14.369], [3.216, 9.125, 21.042], [1.726, 4.268, 13.752], [10.385, 10.193, 18.412], [1.464, 8.011, 21.327], [8.484, 7.662, 19.175], [3.105, 10.48, 17.97], [9.331, 5.33, 17.616], [4.033, 2.722, 16.682], [8.525, 2.346, 19.178], [4.812, 2.588, 19.232], [1.309, 2.367, 14.022], [3.066, 1.974, 18.187], [3.132, 6.568, 18.646], [4.489, 5.469, 17.654], [10.215, 0.098, 22.43], [8.463, 4.196, 22.856], [4.962, 4.195, 22.864], [1.428, 7.92, 19.235], [8.466, 1.39, 22.805], [1.466, 9.45, 22.854], [6.287, 8.058, 16.637], [6.424, 3.433, 15.229], [10.334, 3.889, 15.538], [10.214, 9.126, 21.041], [8.463, 9.448, 22.856], [4.964, 6.638, 22.807], [3.216, 5.345, 22.432], [10.211, 1.348, 20.846], [3.216, 0.095, 22.433], [1.461, 6.639, 22.799], [1.488, 5.493, 18.208], [1.46, 1.391, 22.803], [10.327, 1.596, 18.678], [10.197, 6.796, 18.752], [6.948, 3.893, 17.721], [6.714, 0.096, 22.433], [3.217, 3.876, 21.041], [8.462, 2.76, 21.33], [1.091, 1.746, 17.052], [6.71, 3.876, 21.043], [3.216, 1.349, 20.85], [4.965, 9.446, 22.86], [4.548, 4.42, 15.749], [6.709, 6.599, 20.85], [0.257, 7.554, 16.892], [6.712, 9.127, 21.04], [1.47, 2.63, 19.275], [10.214, 6.598, 20.846], [8.463, 8.011, 21.33], [6.713, 5.344, 22.434], [0.678, 5.506, 16.312], [8.297, 5.717, 15.066], [0.15, 1.425, 15.228], [8.735, 1.916, 16.1], [4.721, 9.263, 17.525], [1.467, 4.197, 22.856], [3.215, 6.599, 20.849], [4.968, 1.389, 22.809], [4.894, 7.93, 19.084], [8.466, 6.637, 22.8], [6.602, 2.117, 18.586], [8.286, 4.038, 16.098], [10.215, 3.874, 21.041], [4.964, 8.008, 21.331], [1.466, 2.76, 21.329], [10.215, 5.345, 22.429], [3.013, 7.971, 17.203], [1.316, 9.284, 17.388], [6.011, 0.512, 17.482], [4.963, 2.758, 21.333], [6.713, 1.35, 20.849], [2.33, 8.276, 14.136], [4.988, 6.431, 14.974], [6.556, 1.103, 15.103], [8.4, 8.808, 12.674], [6.745, 6.299, 18.361], [2.491, 4.827, 15.632], [9.554, 0.49, 13.631], [3.798, 3.613, 13.886], [2.988, 1.868, 12.035], [9.351, 6.542, 13.299]]}, "structure_after_r2SCAN": {"cell_angstrom": [10.5, 10.5, 28.0], "elements": "O Si O Si O O O Si O O Si Si O O Si Si O Si O Si O O O O O O Si O O Si Si O Si O O O O O O O O O Si O Si Si Si Si O O O O O O O O Si Si O O O O Si Si O O Si O O O O Si O O Hf O Hf O O O O O O O Hf Hf O Hf O O O O O O O O O O O Hf O Hf O O O Hf Hf O Hf O Hf O O O O Hf O O O O O Hf Hf Hf O Hf O Hf O O O O O Hf Hf O Hf Hf Hf O Hf O Hf O Nd O Nd O Nd O O O O Nd", "tags": "1001101011100111000101100011100111001000000110010111100010001011001111101211211111111112221221112222222121112221222121212221111122212112222111221111111111", "positions_angstrom": [[4.792, 1.084, 13.813], [8.084, 5.656, 6.564], [2.458, 1.23, 7.76], [1.792, 1.945, 10.963], [3.893, 6.232, 9.966], [4.621, 7.228, 5.469], [2.359, 2.974, 9.835], [8.967, 0.831, 7.148], [3.442, 7.455, 12.472], [6.102, 7.226, 9.626], [4.228, 2.339, 13.021], [7.81, 8.662, 6.766], [7.625, 8.585, 8.399], [6.388, 4.679, 10.487], [2.947, 6.446, 11.328], [6.309, 8.854, 9.362], [8.011, 5.58, 8.193], [2.859, 3.557, 5.731], [8.404, 7.239, 6.237], [6.755, 6.208, 10.662], [5.014, 1.647, 7.207], [8.412, 6.352, 10.606], [0.253, 2.333, 11.31], [6.356, 9.006, 6.134], [0.539, 3.223, 7.929], [4.599, 8.04, 7.932], [6.521, 3.114, 10.926], [9.554, 4.171, 9.861], [6.546, 6.827, 12.155], [5.016, 5.669, 5.883], [3.93, 6.607, 8.359], [6.268, 9.278, 10.981], [1.227, 7.395, 9.172], [2.485, 5.022, 11.939], [9.648, 1.973, 6.2], [4.716, 5.544, 7.461], [1.564, 0.525, 10.233], [10.43, 6.488, 8.916], [6.643, 5.344, 5.799], [5.637, 10.237, 8.722], [2.336, 6.854, 8.117], [2.965, 3.714, 7.343], [6.07, 1.26, 8.354], [8.055, 2.853, 11.467], [5.29, 7.895, 15.014], [10.417, 3.417, 6.41], [4.815, 8.59, 6.403], [9.558, 9.768, 12.487], [9.85, 0.458, 8.443], [9.725, 10.109, 10.893], [0.148, 8.671, 12.909], [4.103, 9.03, 15.14], [1.588, 7.128, 10.706], [3.967, 4.629, 5.136], [7.546, 1.38, 7.707], [0.984, 8.976, 9.008], [6.657, 8.451, 12.324], [3.644, 0.997, 6.618], [3.87, 9.921, 6.188], [9.304, 4.615, 6.179], [5.454, 2.868, 12.077], [1.226, 3.705, 5.428], [9.166, 5.626, 9.335], [9.592, 3.452, 11.325], [8.76, 9.914, 6.361], [3.258, 1.998, 5.372], [0.246, 10.283, 9.631], [6.128, 8.702, 13.819], [6.101, 2.212, 9.65], [10.051, 4.476, 12.476], [0.864, 10.089, 15.192], [2.073, 2.758, 8.295], [0.737, 6.213, 14.143], [2.581, 9.444, 20.654], [1.694, 4.339, 13.625], [9.74, 10.298, 18.07], [0.828, 8.33, 20.94], [7.863, 8.001, 18.819], [2.74, 10.567, 17.847], [8.671, 5.581, 17.471], [3.636, 2.769, 16.643], [7.831, 2.668, 18.696], [4.263, 2.83, 18.947], [1.073, 2.498, 13.925], [2.506, 2.044, 18.129], [2.558, 6.859, 18.333], [3.934, 5.678, 17.548], [9.579, 0.417, 22.043], [7.828, 4.514, 22.469], [4.326, 4.514, 22.476], [0.868, 8.244, 18.85], [7.83, 1.709, 22.418], [0.831, 9.768, 22.466], [5.972, 8.205, 16.475], [6.469, 3.059, 15.158], [10.062, 3.796, 15.758], [9.578, 9.444, 20.653], [7.827, 9.766, 22.468], [4.328, 6.957, 22.419], [2.58, 5.664, 22.045], [9.576, 1.667, 20.458], [2.581, 0.414, 22.045], [0.826, 6.958, 22.412], [0.921, 5.763, 17.98], [0.824, 1.71, 22.415], [9.632, 1.722, 18.222], [9.564, 7.171, 18.34], [6.136, 4.288, 17.245], [6.079, 0.415, 22.045], [2.581, 4.194, 20.654], [7.827, 3.079, 20.943], [0.802, 1.427, 16.902], [6.075, 4.195, 20.655], [2.58, 1.668, 20.463], [4.329, 9.765, 22.472], [4.255, 4.476, 15.84], [6.073, 6.918, 20.463], [-0.242, 7.714, 16.483], [6.076, 9.446, 20.653], [0.781, 2.846, 18.85], [9.578, 6.917, 20.458], [7.827, 8.33, 20.942], [6.077, 5.663, 22.047], [0.263, 5.619, 16.098], [8.332, 5.597, 14.819], [-0.057, 1.448, 15.041], [8.654, 1.788, 16.215], [4.293, 9.44, 17.159], [0.831, 4.516, 22.468], [2.58, 6.918, 20.461], [4.332, 1.708, 22.421], [4.325, 8.181, 18.738], [7.83, 6.956, 22.412], [5.924, 2.393, 18.049], [8.004, 4.091, 16.014], [9.58, 4.192, 20.653], [4.328, 8.327, 20.944], [0.83, 3.079, 20.941], [9.58, 5.664, 22.042], [2.471, 8.182, 16.785], [0.89, 9.619, 17.154], [5.608, 0.607, 17.112], [4.328, 3.077, 20.945], [6.077, 1.669, 20.461], [2.032, 8.237, 14.159], [4.946, 6.341, 14.941], [6.687, 0.86, 14.925], [8.229, 8.773, 12.514], [6.189, 6.517, 18.13], [2.226, 4.945, 15.55], [9.228, 0.48, 13.534], [3.712, 3.615, 13.923], [2.926, 1.919, 12.09], [9.267, 6.563, 13.046]]}, "notes_on_the_results": {"known_limit": "Where our DFT code holds a lanthanide's 4f shell in the core, it uses pslibrary's PAW files with an added f projector. That projector was set by agreement with VASP, so a repeat in VASP isn't wholly independent. "}, "run_times": ["melt and quench of 2 cells with the learned potential PET-MAD, 64 runs (154 atoms): 2,499 to 5,071 s each on 4 vCPUs (AMD EPYC, Intel Xeon).", "r²SCAN relaxation in our DFT code, 127 runs (154 atoms): 107 to 627 s each on 16 vCPUs (AMD EPYC, Intel Xeon).", "HSE06 single point in our DFT code, 4 runs (154 atoms): 523 to 857 s each on 16 vCPUs (AMD EPYC, Intel Xeon)."]}